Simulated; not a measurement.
{"formula": "Ce2AuSi3", "space_group": "P-6m2", "property": "Bader charges", "method": {"name": "r²SCAN, with Bader's analysis of the density", "program": "our DFT code", "known_error": "In our tests on over 100 crystals, our DFT code's and VASP's mean charges of an element differed by 0.01 e in the median, and by about 0.3 e at most, in perchlorates, where our DFT code's match a calculation with all the electrons."}, "notes": ["Sites are numbered by element in the order of the structure's list, and are given only where an element's atoms differ by 0.05 e or more.", "A Bader charge is not an oxidation state: in a salt it's usually smaller, and in an alloy it also counts how the atoms share the space.", "Our own script averages the atoms' charges, and gives any maximum of the density on a bond between two like atoms of a non-metal or metalloid to those atoms.", "Electrons between the atoms, as in an electride, count as an atom's unless the density has a maximum there.", "The values leave out spin–orbit coupling.", "The remaining notes are on the crystal's structure and ground state.", "r²SCAN leaves the 4f electron of trivalent Ce at the Fermi level, which can make an insulator a metal. A partly filled 4f shell has several states in r²SCAN, and a calculation can end in one that is up to 0.1 eV per atom above the lowest.", "r²SCAN can give a metal moments that are too large, or that the real one lacks, and can choose the wrong order."], "caution": "The crystal's structure or ground state is in some doubt; see the notes after the results.", "values": {"mean_charges_e": {"Ce": 1.51, "Au": -1.57, "Si": -0.49}, "charges_of_unlike_sites_e": {"Si1": -0.75, "Si2": 0.02, "Si3": -0.73}, "mean_basin_volumes_Å3": {"Ce": 20.9, "Au": 26.1, "Si": 20.1}}, "structure": {"cell": {"a": 4.202, "c": 8.38}, "sites": [["Ce", "2g", 0, 0, 0.2553], ["Au", "1c", "1/3", "2/3", 0], ["Si", "1d", "1/3", "2/3", 0.5], ["Si", "1e", "2/3", "1/3", 0], ["Si", "1f", "2/3", "1/3", 0.5]], "relaxed_in": "r²SCAN", "starting_structure": "a calculated one, made by putting other elements into a structure from the Materials Project or the Crystallography Open Database and relaxing it with the learned potential PET-OMat"}, "ground_state": {"method": "r²SCAN", "program": "our DFT code", "energy_above_hull_meV_per_atom": 54, "magnetic_order": "antiferromagnetic", "kind_of_order_is_decided_in_this_method": false}, "notes_on_the_results": {"notes": ["The remaining notes are on the crystal's structure and ground state.", "The crystal lies 54 meV per atom above another structure of this formula, one from OQMD in space group Fmmm.", "The magnetic order is undecided, since the lowest states are too close to rank with confidence."]}, "run_times": {"this_property": ["Our DFT code, r²SCAN single point with Bader charges (12 atoms, 432 k-points, spin-polarised): 9.6 min on 16 vCPUs (Intel Xeon)."]}}